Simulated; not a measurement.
{"material": "amorphous SiO₂/largely crystalline HfO₂ with an oxide layer of 75% Ce and 25% Ac", "family": "dipole layers between amorphous silica and largely crystalline hafnia", "design": {"dopant": "Ac", "codopant": "Ce", "share": 75}, "added_cations_1e14_per_cm2": {"Ac": 1.81, "Ce": 5.44}, "method": "Learned potentials made this structure. NEP89 quenched the two films, and PET-MAD relaxed them, and then, with every mass set to 25 u, melted the middle of the stack at 5000 K, held it at 3200 K for 4.5 ps, cooled it to 1400 K in 9 ps and then to 100 K, and relaxed it. r²SCAN at 500 eV (PAW, Γ point, dipole correction) then relaxed it for up to 12 steps, towards 0.12 eV/Å. Atoms tagged 0 stayed where the potentials put them, and those tagged 2 moved as one body. The undoped stacks' and crystalline oxides' values were calculated beforehand in the DFT code, with the same PAW files. A threshold shift is the vacuum step of a blank, which is the same stack with a layer of HfO₂, less this stack's.", "check_against_measurements": "This method missed its check: for six elements, differences between mean shifts were 0.32 V off, where 0.25 was allowed and predicting no change gives 0.44. That supports a large change's direction, and not its size. The other quantities are unchecked. No measured shift was compared for Ac. No measured shift was compared for Ce.", "limits": "There is no silicon channel, gate metal or fixed charge, and the layer was put at the interface by hand. The potentials have no explicit long-range electrostatics. PET-MAD's energies favour large dipoles more than r²SCAN's do, so it probably exaggerates differences between layers. The slab's free faces can set its gap. The melt's height is fixed by an assumed volume for each oxide, which the added thickness mostly repeats.", "note": "This is one small glass. Its step scatters from glass to glass by 0.6 to 1.2 V, depending on the layer, so only the mean of many is a prediction. A state's shares are as the DFT code divides it among the atoms, and another division would give other shares.", "zero_of_the_shifts": "The blank only adds HfO₂ to HfO₂, which should shift nothing, yet its vacuum step lies 0.26 ± 0.05 V from that of the stack with no layer, for an unknown cause. So the zero of these shifts is unsure by about that much, and those from the blank were mostly more negative than the measured ones.", "threshold_shift_of_all_cells_V": {"mean": -0.595, "standard_error": 0.069, "cells": 121, "mean_from_the_stack_with_no_layer": -0.328}, "r2SCAN": {"vacuum_step_hafnia_less_silica_eV": 1.103, "slab_gap_eV": 1.228, "highest_filled_state_shares": {"Si": 0.0, "O": 0.95, "Hf": 0.04, "Ce": 0.0, "Ac": 0.0}, "lowest_empty_state_shares": {"Si": 0.0, "O": 0.04, "Hf": 0.0, "Ce": 0.96, "Ac": 0.0}, "threshold_shift_V": -2.898, "largest_force_left_eV_per_angstrom": 0.115, "dopants": {"Ac": {"effective_coordination_number": 6.26, "oxygen_bond_angstrom": 2.599, "share_of_its_oxygens_on_Si": 0.27, "share_of_its_oxygens_on_Hf": 0.73}, "Ce": {"effective_coordination_number": 5.07, "oxygen_bond_angstrom": 2.247, "share_of_its_oxygens_on_Si": 0.32, "share_of_its_oxygens_on_Hf": 0.64}}, "Si_O_Si_bridges": 41, "oxygens_on_one_Si": 13, "O_O_bonds": 0}, "structure_from_the_learned_potentials": {"cell_angstrom": [10.5, 10.5, 29.0], "elements": "Si O O Si O O Si O O O O O O O O O O O Si Si O Si O O O O Si Si O O Si O O Si Si O Si O Si Si O O O O Si Si O O O O O O O Si Si O O O Si Si Si O O Si O O O Si O O O Si O O O O Hf O O O O Hf O O O O Hf O O O O O O Hf O Hf O O Hf O O O O Hf Hf Hf Hf Hf O Hf Hf Hf Hf O Hf Hf Hf O Hf O O O O Hf O Hf O O O O O O O O O O Hf O O Hf O Hf O O Ce O O O O O Ce O O O O Ce O Ce O O O O Ac O Ce Ac Ce", "tags": "00100110100011011001000010011011101100100111100001101101110010010111010111121121111211222212122221221222112121112122112211122111221212221122211211111111111111111111111", "positions_angstrom": [[9.808, 4.388, 5.799], [6.827, 3.411, 7.592], [6.762, 3.842, 10.019], [0.954, 9.727, 6.246], [6.502, 7.398, 5.25], [2.975, 8.424, 8.871], [2.911, 4.448, 8.933], [2.878, 5.903, 8.155], [8.287, 7.622, 9.574], [0.759, 0.532, 5.26], [5.803, 4.938, 5.802], [9.678, 7.114, 7.254], [9.062, 9.248, 11.253], [5.616, 5.408, 11.792], [9.866, 4.404, 7.413], [4.106, 9.96, 10.629], [4.789, 5.194, 15.324], [4.779, 7.23, 7.087], [6.358, 0.833, 6.234], [10.138, 10.37, 10.755], [8.28, 4.0, 5.404], [10.03, 7.358, 5.691], [0.396, 3.266, 5.306], [7.738, 0.859, 7.133], [6.739, 9.877, 10.038], [0.888, 8.255, 5.565], [6.811, 3.658, 5.996], [7.657, 8.667, 10.666], [10.133, 0.955, 11.952], [4.859, 0.7, 6.95], [10.432, 3.405, 8.495], [7.875, 0.074, 18.152], [5.547, 1.642, 9.454], [3.263, 0.778, 7.384], [5.829, 3.138, 8.86], [4.833, 6.897, 9.777], [3.914, 7.117, 8.43], [10.159, 9.804, 7.268], [8.247, 3.676, 10.796], [6.037, 6.415, 6.445], [4.265, 3.652, 8.411], [2.896, 4.545, 10.544], [5.631, 0.949, 11.99], [8.731, 4.878, 11.698], [5.252, 6.926, 11.422], [0.844, 1.93, 6.111], [7.196, 6.24, 7.604], [6.655, 10.052, 5.253], [10.175, 5.834, 5.124], [1.18, 3.476, 12.464], [1.502, 3.596, 8.645], [2.39, 1.992, 6.674], [1.193, 9.881, 10.377], [5.515, 0.35, 10.526], [7.415, 8.677, 5.647], [10.442, 6.861, 14.494], [9.44, 3.26, 9.688], [2.897, 0.731, 8.939], [9.21, 0.554, 7.78], [8.287, 7.394, 8.022], [2.125, 4.711, 12.012], [6.299, 2.237, 5.389], [8.869, 8.301, 5.003], [2.733, 9.787, 9.755], [10.222, 1.77, 7.31], [0.794, 3.02, 17.31], [8.19, 6.318, 18.116], [8.861, 1.615, 12.842], [7.6, 8.695, 7.29], [9.402, 0.5, 9.375], [2.43, 9.941, 6.914], [0.567, 4.491, 16.671], [3.333, 2.924, 16.026], [3.991, 2.072, 13.741], [1.118, 1.443, 15.051], [6.416, 9.066, 23.986], [6.322, 9.303, 18.441], [2.193, 8.105, 19.035], [2.917, 9.068, 23.988], [6.001, 1.208, 15.719], [2.857, 0.044, 20.381], [1.093, 9.741, 19.714], [4.258, 8.11, 15.533], [4.662, 6.663, 21.983], [10.218, 8.036, 19.636], [7.87, 6.47, 15.013], [4.66, 2.665, 23.56], [9.914, 6.627, 23.945], [1.164, 9.387, 22.174], [2.914, 3.814, 23.997], [4.741, 7.746, 18.131], [6.411, 1.372, 23.93], [9.754, 9.6, 15.756], [2.914, 0.002, 22.454], [1.156, 1.417, 21.975], [6.416, 0.003, 22.458], [4.66, 1.412, 21.974], [6.905, 3.573, 16.624], [9.915, 0.007, 22.46], [9.916, 9.07, 23.992], [0.938, 5.65, 17.772], [4.665, 9.385, 22.169], [8.164, 1.416, 21.978], [4.666, 7.919, 23.564], [2.304, 1.741, 17.265], [8.109, 1.186, 19.796], [1.161, 2.665, 23.565], [1.164, 9.901, 15.216], [6.409, 3.814, 23.987], [1.174, 6.385, 19.617], [8.488, 7.027, 19.946], [3.22, 8.857, 17.269], [8.167, 7.919, 23.565], [6.565, 5.431, 20.401], [6.412, 5.254, 22.464], [2.913, 5.254, 22.47], [4.899, 6.432, 19.72], [3.385, 2.326, 18.769], [1.165, 7.921, 23.57], [9.912, 1.374, 23.935], [1.368, 4.58, 15.194], [1.356, 10.474, 17.908], [4.597, 10.334, 18.269], [9.914, 5.257, 22.471], [8.167, 6.665, 21.982], [2.192, 2.927, 14.239], [6.634, 7.919, 19.844], [9.864, 0.167, 20.324], [8.165, 4.139, 22.177], [8.168, 9.388, 22.172], [3.058, 0.017, 16.026], [2.914, 6.626, 23.941], [1.972, 9.06, 13.63], [2.91, 1.372, 23.925], [1.163, 4.14, 22.182], [6.417, 6.623, 23.935], [5.301, 3.119, 15.541], [7.018, 8.45, 16.728], [4.659, 4.136, 22.172], [8.162, 2.668, 23.564], [9.911, 3.816, 23.997], [4.595, 1.228, 19.818], [2.999, 5.676, 20.229], [1.16, 6.668, 21.987], [7.288, 4.171, 18.613], [1.411, 6.109, 12.313], [4.159, 7.508, 12.466], [8.047, 0.589, 13.752], [6.375, 0.033, 20.316], [8.78, 2.617, 18.633], [5.239, 3.392, 12.257], [9.888, 5.517, 20.328], [6.629, 7.854, 11.606], [6.289, 2.437, 19.593], [6.374, 3.422, 13.864], [5.882, 6.56, 16.257], [5.335, 5.248, 18.191], [9.597, 5.053, 13.824], [1.678, 8.153, 16.174], [7.964, 2.326, 11.637], [3.337, 4.539, 13.1], [9.339, 2.806, 13.865], [5.074, 10.324, 14.145], [9.554, 4.724, 16.137], [2.582, 7.084, 14.043], [8.488, 1.433, 16.064], [9.248, 7.477, 16.213]]}, "structure_after_r2SCAN": {"cell_angstrom": [10.5, 10.5, 29.0], "elements": "Si O O Si O O Si O O O O O O O O O O O Si Si O Si O O O O Si Si O O Si O O Si Si O Si O Si Si O O O O Si Si O O O O O O O Si Si O O O Si Si Si O O Si O O O Si O O O Si O O O O Hf O O O O Hf O O O O Hf O O O O O O Hf O Hf O O Hf O O O O Hf Hf Hf Hf Hf O Hf Hf Hf Hf O Hf Hf Hf O Hf O O O O Hf O Hf O O O O O O O O O O Hf O O Hf O Hf O O Ce O O O O O Ce O O O O Ce O Ce O O O O Ac O Ce Ac Ce", "tags": "00100110100011011001000010011011101100100111100001101101110010010111010111121121111211222212122221221222112121112122112211122111221212221122211211111111111111111111111", "positions_angstrom": [[9.808, 4.388, 5.799], [6.827, 3.411, 7.592], [6.791, 3.799, 10.021], [0.954, 9.727, 6.246], [6.502, 7.398, 5.25], [2.989, 8.419, 8.85], [2.922, 4.451, 8.931], [2.878, 5.903, 8.155], [8.268, 7.611, 9.572], [0.759, 0.532, 5.26], [5.803, 4.938, 5.802], [9.678, 7.114, 7.254], [9.117, 9.213, 11.225], [5.811, 5.492, 11.755], [9.866, 4.404, 7.413], [4.19, 9.951, 10.544], [5.229, 5.026, 15.116], [4.779, 7.23, 7.087], [6.358, 0.833, 6.234], [10.198, 10.331, 10.727], [8.28, 4.0, 5.404], [10.03, 7.358, 5.691], [0.396, 3.266, 5.306], [7.738, 0.859, 7.133], [6.816, 9.918, 9.978], [0.888, 8.255, 5.565], [6.811, 3.658, 5.996], [7.684, 8.701, 10.65], [10.23, 0.931, 11.884], [4.859, 0.7, 6.95], [10.457, 3.412, 8.486], [8.429, -0.144, 18.048], [5.57, 1.615, 9.356], [3.263, 0.778, 7.384], [5.832, 3.137, 8.866], [4.887, 6.897, 9.727], [3.914, 7.117, 8.43], [10.159, 9.804, 7.268], [8.296, 3.645, 10.784], [6.037, 6.415, 6.445], [4.265, 3.652, 8.411], [2.924, 4.543, 10.52], [5.686, 1.003, 11.912], [8.786, 4.828, 11.69], [5.289, 6.949, 11.374], [0.844, 1.93, 6.111], [7.196, 6.24, 7.604], [6.655, 10.052, 5.253], [10.175, 5.834, 5.124], [1.563, 3.182, 12.503], [1.522, 3.6, 8.6], [2.39, 1.992, 6.674], [1.237, 9.824, 10.344], [5.57, 0.375, 10.475], [7.415, 8.677, 5.647], [10.806, 6.835, 14.544], [9.464, 3.235, 9.658], [2.891, 0.731, 8.932], [9.21, 0.554, 7.78], [8.287, 7.394, 8.022], [2.252, 4.564, 12.038], [6.299, 2.237, 5.389], [8.869, 8.301, 5.003], [2.78, 9.778, 9.749], [10.222, 1.77, 7.31], [1.331, 3.082, 17.397], [8.765, 6.326, 17.986], [8.966, 1.569, 12.78], [7.6, 8.695, 7.29], [9.436, 0.475, 9.362], [2.43, 9.941, 6.914], [1.004, 4.48, 16.657], [3.769, 2.918, 16.112], [4.435, 2.15, 13.866], [1.5, 1.497, 15.143], [6.974, 8.901, 23.847], [6.821, 9.164, 18.331], [2.697, 8.023, 18.896], [3.476, 8.904, 23.848], [6.423, 1.13, 15.76], [3.43, -0.107, 20.248], [1.636, 9.648, 19.628], [4.634, 7.996, 15.43], [5.221, 6.498, 21.844], [10.756, 7.951, 19.609], [8.283, 6.293, 14.884], [5.219, 2.501, 23.42], [10.472, 6.462, 23.805], [1.722, 9.223, 22.035], [3.472, 3.649, 23.858], [5.227, 7.646, 18.02], [6.97, 1.208, 23.791], [10.167, 9.626, 15.679], [3.473, -0.162, 22.315], [1.715, 1.253, 21.835], [6.974, -0.161, 22.318], [5.218, 1.248, 21.835], [7.408, 3.497, 16.533], [10.474, -0.157, 22.321], [10.474, 8.906, 23.853], [1.345, 5.706, 17.666], [5.224, 9.221, 22.029], [8.723, 1.252, 21.839], [5.224, 7.755, 23.425], [2.757, 1.736, 17.328], [8.647, 1.026, 19.661], [1.72, 2.501, 23.425], [1.594, 9.948, 15.247], [6.967, 3.649, 23.848], [1.713, 6.312, 19.535], [9.045, 6.936, 19.861], [3.719, 8.798, 17.166], [8.725, 7.755, 23.426], [7.116, 5.276, 20.249], [6.971, 5.089, 22.324], [3.471, 5.09, 22.331], [5.453, 6.297, 19.578], [3.898, 2.257, 18.796], [1.723, 7.757, 23.43], [10.471, 1.21, 23.796], [1.831, 4.621, 15.214], [1.829, 10.419, 17.82], [5.125, 10.231, 18.136], [10.473, 5.092, 22.332], [8.726, 6.501, 21.843], [2.611, 2.941, 14.328], [7.147, 7.762, 19.715], [10.404, 0.053, 20.196], [8.723, 3.975, 22.038], [8.727, 9.224, 22.033], [3.534, -0.012, 15.952], [3.473, 6.462, 23.801], [2.159, 9.055, 13.606], [3.468, 1.207, 23.786], [1.722, 3.976, 22.043], [6.976, 6.459, 23.796], [5.733, 3.004, 15.579], [7.449, 8.356, 16.522], [5.218, 3.972, 22.033], [8.721, 2.503, 23.425], [10.47, 3.652, 23.857], [5.161, 1.108, 19.709], [3.546, 5.575, 20.068], [1.719, 6.504, 21.847], [7.899, 4.077, 18.487], [1.348, 5.838, 12.374], [4.115, 7.461, 12.335], [8.151, 0.492, 13.628], [6.915, -0.132, 20.176], [9.31, 2.432, 18.46], [5.531, 3.485, 12.404], [10.409, 5.399, 20.177], [6.613, 7.972, 11.607], [6.862, 2.296, 19.45], [6.831, 3.33, 13.86], [6.237, 6.452, 16.084], [5.906, 5.169, 18.003], [9.756, 4.997, 13.844], [2.078, 8.151, 16.112], [8.048, 2.273, 11.588], [3.536, 4.583, 13.049], [9.551, 2.711, 13.781], [5.554, 10.259, 14.125], [9.975, 4.518, 16.107], [2.648, 7.044, 14.034], [8.935, 1.401, 16.023], [9.619, 7.537, 16.176]]}, "run_times": ["melt and quench of 2 cells with the learned potential PET-MAD, 64 runs (167 atoms): 2,176 to 5,663 s each on 4 vCPUs (AMD EPYC, Intel Xeon).", "r²SCAN relaxation, 126 runs (167 atoms): 623 to 8,731 s each on 16 vCPUs (AMD EPYC, Intel Xeon).", "HSE06 single point, 4 runs (167 atoms): 1,169 to 1,828 s each on 16 vCPUs (AMD EPYC, Intel Xeon).", "r²SCAN relaxation, with no result as it passed its time limit: 21,604 s on 16 vCPUs (Intel Xeon)."]}